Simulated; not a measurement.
{"formula": "C7H5N3S2", "space_group": "P2_1/c", "property": "refractive index and optical absorption", "method": {"name": "r²SCAN+rVV10 by independent particles, moved to HSE06's gap, without excitons, local fields, phonons or spin–orbit coupling", "program": "dft", "known_error": "In our tests on three crystals of molecules or rare-gas atoms the refractive index was 6 to 9% too high, partly because their relaxed cells are denser than the measured ones."}, "notes": ["Local fields, which are strong in a molecule or a molecular ion, would lower the index most along its bonds, and can halve the birefringence.", "The onsets rest on HSE06's gap, which is too narrow in such crystals, and leave out excitons, which lower a real edge and so take back much of that error, or reverse it. In our two tests, that gap lay 0.3 and 0.4 eV above the measured edge of absorption.", "Coordinates of k are in the reciprocal axes of the conventional cell.", "The remaining notes are on the crystal's structure and ground state.", "In a crystal of molecules, the gap in r²SCAN+rVV10 was typically 35 to 45% narrower than by G₀W₀ in our tests."], "values": {"refractive_index_at_long_wavelengths": 2.01, "electronic_permittivity": 4.03, "refractive_index_at_589_nm": 2.15, "refractive_index_at_589_nm_by_polarisation": {"perpendicular to the ab plane": 1.68, "along a": 2.28, "along b": 2.43}, "birefringence_at_long_wavelengths": 0.579, "birefringence_at_589_nm": 0.752, "abbe_number": 6.8, "onset_of_direct_absorption_at_1_per_μm_eV": 2.93, "onset_above_band_gap_eV": 0.12, "onset_of_direct_absorption_at_10_per_μm_eV": 3.04, "direct_absorption_at_589_nm_per_μm": 0, "efficiency_of_an_ideal_solar_cell_0.5_μm_thick_by_direct_absorption_percent": 5.0}, "structure": {"cell": {"a": 7.758, "b": 15.943, "c": 6.576, "beta": 103.95}, "sites": [["C", "4e", 0.0189, 0.2384, 0.1307], ["C", "4e", 0.0727, 0.0931, 0.2099], ["C", "4e", 0.1016, 0.5874, 0.2666], ["C", "4e", 0.1334, 0.1706, 0.1574], ["C", "4e", 0.1874, 0.0198, 0.238], ["C", "4e", 0.2058, 0.6589, 0.2972], ["C", "4e", 0.4238, 0.5857, 0.763], ["H", "4e", 0.062, 0.2001, 0.5919], ["H", "4e", 0.1532, 0.5283, 0.2255], ["H", "4e", 0.2379, 0.6743, 0.8303], ["H", "4e", 0.2669, 0.179, 0.137], ["H", "4e", 0.3415, 0.6579, 0.2802], ["N", "4e", 0.1377, 0.5539, 0.7869], ["N", "4e", 0.1476, 0.7332, 0.3482], ["N", "4e", 0.2677, 0.6104, 0.8012], ["S", "4e", 0.401, 0.1456, 0.7325], ["S", "4e", 0.4037, 0.0213, 0.2036]], "relaxed_in": "r²SCAN+rVV10", "starting_structure": "a measured one from the Crystallography Open Database"}, "ground_state": {"method": "r²SCAN+rVV10", "program": "dft", "energy_above_hull_meV_per_atom": 249, "magnetic_order": "none"}, "notes_on_the_results": {"notes": ["Every transition is moved up by 0.71 eV, which makes the least direct gap 2.89 eV, as in HSE06. The band gap in HSE06 is 2.81 eV, and without phonons nothing is absorbed between the two.", "The transition across r²SCAN+rVV10's least direct gap, at a point near k = (0.39, 0, 0.33), is weak: its Kane energy 2|p|²/m is 0.03 eV, as a mean over polarisations. The first transition at that point whose mean Kane energy is 1 eV or more lies 1.58 eV higher.", "The polarisations' onsets lie close together: their spread, from where one reaches 1 per μm to where all do, is 0.03 eV.", "Up to 10 eV, the mean ε₂, smoothed by 0.1 eV, has peaks of 5.5 at 3.3 eV, 4.1 at 4.5 eV, 3.2 at 6.2 eV and 2.7 at 7.6 eV.", "Sunlight (AM1.5G) offers 3.0 mA/cm² above the band gap of 2.81 eV, of which a film 500 nm thick on a mirror, with no reflection at its front, absorbs 2.2 by direct transitions. With only the radiative loss of a perfect absorber with that gap, a film's efficiency would be 5.0%."]}, "run_times": {"this_property": ["HSE06 single point with band energies (68 atoms, 12 k-points, bands at 8 k-points): 63 s on 32 vCPUs (Intel Xeon).", "r²SCAN+rVV10 single point with independent-particle optics (68 atoms, 20 k-points, 300 bands, k·p interpolation between the k-points): 36 s on 16 vCPUs (AMD EPYC).", "r²SCAN+rVV10 single point with independent-particle optics (68 atoms, 20 k-points, 1 k-point for the optics, 91 empty bands): 36 s on 16 vCPUs (Intel Xeon).", "Together these used 53 vCPU-minutes."]}}